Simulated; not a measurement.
{"formula": "GdPdBi", "space_group": "F-43m", "property": "the elastic constants, and the bulk, shear and Young's moduli", "method": {"name": "small strains, starting from the crystal as relaxed in BEEF-vdW", "program": "VASP 6.6.1", "run_in": "BEEF-vdW", "as_run": ["VASP strained the relaxed crystal, in BEEF-vdW."], "in_general": "The cell is strained slightly along each independent direction, its atoms are relaxed, and the elastic constants are read from the stresses, in the ground state's own method and magnetic order. The moduli are Hill's means for a dense polycrystal at 0 K. They say how a perfect crystal gives at first, and nothing of when it yields or breaks. Our DFT code, VASP or ABINIT gives the forces and stresses, and our own scripts fit the constants to them. Outside our DFT code they also relax the atoms, and they correct VASP's stress for its cutoff."}, "notes": ["VASP strained the relaxed crystal, in BEEF-vdW."], "structure": {"cell": {"a": 6.848}, "sites": [["Gd", "4a", 0, 0, 0], ["Pd", "4c", 0.25, 0.25, 0.25], ["Bi", "4b", 0.5, 0.5, 0.5]], "relaxed_in": "BEEF-vdW", "starting_structure": "a calculated one from the Materials Project"}, "values": {"bulk_modulus_in_GPa": 67, "shear_modulus_in_GPa": 31, "Young's_modulus_in_GPa": 81}, "notes_on_the_results": {"notes": ["Elastic constants in GPa (atoms relaxed under strains of about 2%, averaged over magnetic domains): C₁₁ = 107, C₁₂ = 46.9, C₄₄ = 32.2.", "A polycrystal, by Hill's mean: bulk modulus 67.0 GPa, shear modulus 31.3 GPa, Young's modulus 81.2 GPa, Poisson's ratio 0.30."]}, "run_times": {"this_calculation": ["The learned potential PET-OMat, finite-difference Hessian to precondition DFT's relaxation, 5 runs (6 atoms): 12 to 13 s each on 4 vCPUs (AMD EPYC), summing to 62 s.", "VASP, BEEF-vdW relaxation in a fixed cell for the elastic constants, 5 runs (6 atoms, 14×14×14 k-mesh, spin-polarised): from 45 min (2 steps) to 3.5 h (3 steps) on 16 vCPUs, summing to 12 h.", "Together these used 189 vCPU-hours."]}}